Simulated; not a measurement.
{"formula": "NaLaMgWO6", "space_group": "C2/m", "property": "dielectric response", "method": {"name": "r²SCAN perturbation theory, at 0 K", "program": "dft"}, "notes": ["The indices and the reflectance, at normal incidence, hold well below the gap and above the vibrations, and the polarisability is by Clausius and Mossotti's relation. A single permittivity is a mean over directions, and the single index and the reflectance follow from the mean electronic permittivity. The principal indices are listed lowest first, and the birefringence is their spread.", "Tensors have x along a and y in the plane of a and b, and a Born tensor is that of the atom at its site's listed position, with a row for each direction of the field. An element's sites are numbered in the structure's order.", "The listed frequencies are harmonic, at Γ and transverse, with each degenerate set given once, and a negative one is imaginary. Stability away from Γ wasn't calculated.", "The values leave out spin–orbit coupling.", "The remaining notes are on the crystal's structure and ground state.", "In a wide-gap oxide of Ti, V, Nb, Ta, Mo or W, the gap in r²SCAN is typically 0 to 15% below the measured edge of absorption, by our tests."], "caution": "Some of these results are doubtful; see the notes after them.", "values": {"static_permittivity": null, "electronic_permittivity": 4.1, "ionic_permittivity": null, "refractive_index": 2.02, "principal_refractive_indices": [1.966, 2.043, 2.062], "birefringence": 0.096, "reflectance_below_the_gap": 0.115, "electronic_polarisability_Å3_per_formula_unit": 14.6, "static_permittivity_tensor": null, "electronic_permittivity_tensor": [[4.17, 0, -0.01], [0, 4.25, 0], [-0.01, 0, 3.86]], "born_charges_e": [{"site": "Na", "mean": 1.19, "tensor": [[1.12, 0, 0.08], [0, 1.14, 0], [-0.06, 0, 1.33]]}, {"site": "La", "mean": 4.07, "tensor": [[4.19, 0, 0.06], [0, 4.77, 0], [-0.11, 0, 3.24]]}, {"site": "Mg", "mean": 2.7, "tensor": [[2.69, 0, -0.21], [0, 2.73, 0], [0.23, 0, 2.69]]}, {"site": "W", "mean": 6.26, "tensor": [[6.49, 0, -0.16], [0, 6.35, 0], [0.06, 0, 5.92]]}, {"site": "O1", "mean": -2.22, "tensor": [[-3.6, 0, -0.11], [0, -1.54, 0], [-0.41, 0, -1.5]]}, {"site": "O2", "mean": -2.52, "tensor": [[-2.33, 0, 0.54], [0, -2.64, 0], [0.38, 0, -2.6]]}, {"site": "O3", "mean": -2.16, "tensor": [[-1.34, 0, 0.5], [0, -1.19, 0], [0.63, 0, -3.95]]}, {"site": "O4", "mean": -2.56, "tensor": [[-3.47, 0, -0.79], [0, -2.35, 0], [-0.51, 0, -1.84]]}, {"site": "O5", "mean": -2.38, "tensor": [[-1.87, -0.19, 0.05], [-0.04, -3.63, -0.52], [-0.11, -0.23, -1.65]]}], "infrared_active_frequencies_cm-1": [28, 109, 121, 130, 140, 157, 160, 233, 233, 256, 273, 291, 294, 313, 323, 352, 364, 368, 393, 409, 500, 560, 581, 661, 671, 809, 867], "permittivity_that_each_adds": null, "other_optical_frequencies_cm-1": [-53, -50, 96, 97, 100, 131, 134, 139, 141, 147, 158, 209, 260, 266, 284, 318, 327, 334, 405, 415, 439, 456, 459, 475, 495, 578, 654, 679, 766, 879], "highest_polar_longitudinal_frequency_cm-1": 907}, "structure": {"cell": {"a": 7.768, "b": 7.857, "c": 7.874, "beta": 90.13}, "sites": [["Na", "4g", 0, 0.248, 0], ["La", "4h", 0, 0.2469, 0.5], ["Mg", "4i", 0.252, 0, 0.7547], ["W", "4i", 0.2486, 0, 0.2331], ["O", "4i", 0.0101, 0, 0.2062], ["O", "4i", 0.1969, 0, 0.4941], ["O", "4i", 0.3027, 0, 0.009], ["O", "4i", 0.4902, 0, 0.3083], ["O", "8j", 0.2517, 0.2406, 0.2671]], "relaxed_in": "r²SCAN", "starting_structure": "a measured one from the Crystallography Open Database"}, "ground_state": {"method": "r²SCAN", "program": "dft", "energy_above_hull_meV_per_atom": 0, "magnetic_order": "none"}, "notes_on_the_results": {"notes": ["The static permittivity is too unsure to count as a result. A vibration at Γ is imaginary, at 53i cm⁻¹, so in r²SCAN the crystal would distort, unless zero-point motion or heat holds it. The ions' response holds only at a minimum. Moving the atoms along the vibration at 53i cm⁻¹ would lower the space group to P-1. As calculated, the static permittivity would be 38.0 along b, and from 19.5 to 25.0 in the plane of a and c, with a mean of 27.5.", "The lowest optical vibration's kinetic energy is 93% O, and the highest one's 99% O.", "By site, the lowest vibration's kinetic energy is 49% O5, 24% O3 and 15% O2.", "The structure's symmetry forbids piezoelectricity."], "on_the_method": {"known_error": "In our tests against measurements, in r²SCAN, electronic permittivities under 5, in transition metals' compounds, were typically 10% off (4 crystals)."}}, "run_times": {"this_property": ["r²SCAN DFPT Γ-point phonons, permittivity and Born charges with their ground state (20 atoms, 32 k-points, further k-points of its own for the field's response): 2.0 min on 4 vCPUs (Intel Xeon Platinum 8488C)."]}}